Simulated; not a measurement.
{"reaction": "[Ge(OH)₆]²⁻ + C₄H₆O₆ ⇌ [Ge(C₄H₃O₆)(OH)₃]²⁻ + 3 H₂O", "what": "Exchange of hydroxide, oxide or water for C₄H₆O₆, to give Ge(IV) with 1 × L-tartrate, at a net charge of −2", "ligand": {"name": "L-tartrate", "as_a_neutral_molecule": "C₄H₆O₆", "SMILES_without_its_movable_protons,_and_with_its_donors_numbered": "[O-:2]C(=[O:3])[C@H]([O-:1])[C@@H]([O-:6])C([O-:4])=[O:5]"}, "about": "An equilibrium in water at 25 °C and infinite dilution, of the sort that decides what wet etches, cleans and polishes dissolve and keep in solution. A complex here has one central atom, and is given in its lowest form found, with whatever number of bound waters that has. Ions and ligands are crossed to fill series, so many of these species would really precipitate, polymerise or react further, or form too slowly to be seen, and none of that is considered.", "series": ["Exchange of hydroxide, oxide or water for C₄H₆O₆, to give M(IV) with 1 × L-tartrate, at a net charge of −2", "Exchange of hydroxide, oxide or water for L, with a charge of 0, to give Ge(IV) with 1 × L, at a net charge of −2", "Exchange of hydroxide, oxide or water for C₄H₆O₆, to give Ge(IV) with n × L-tartrate, at a net charge of −2", "Exchange of hydroxide, oxide or water for C₄H₆O₆, to give Ge(IV) with 1 × L-tartrate, at a net charge of q"], "method": {"solvent": "There are two models of the water, both inside a continuum. The fuller one gives each solute 12 explicit outer waters, beyond any that are bound to its centre. The other has no outer waters. The continuum has no hydrogen bonds, and hydrates small or highly charged ions too weakly, so without outer waters a reaction that neutralises charge is often too favourable by many powers of ten.", "structures": "The learned potential OrbMol-v2, with a cheap continuum and corrections from DFT, searched the number of bound waters, the donors, the protons' places, the shape and the conformation. The lowest forms were then relaxed in B3LYP-D4 by PySCF, in C-PCM water with SMD's radii, with def2-SVP on H to F, def2-TZVP on heavier atoms (less the main groups' f functions), and diffuse functions on N, chalcogens and halogens. They were ranked by their free energy in ωB97M-V, the main method, less 8 kJ/mol for each bound water, which is our estimate of its gain from outer waters. The lowest was given outer waters, as were any close second and any likely form with one or two more bound waters, which may last only among outer ones. The lowest of those was then taken, by that method and the potential's vibrations, or by DFT's own where those were in doubt. It's used in every method. The model with no outer waters uses the form from which that cluster was begun, which needn't be its own lowest. Except under its clusters, a species is described below as it is with no outer waters.", "outer_waters": "The learned potential searched about 250 arrangements of the outer waters on that form, and B3LYP-D4 relaxed the whole of the likeliest cluster in which the solute keeps its protons and ligands. Its vibrations are from one-sided differences of DFT's forces, less the potential's estimate of their anharmonic error. A solute X has the chemical potential of X(H₂O)₁₂, less that of (H₂O)₁₂ at a twelfth of the liquid's concentration. One minimum so stands for the liquid's many arrangements. Bound waters may come off as it relaxes, which leaves more than 12 outer ones, and those further ones are subtracted at water's own chemical potential. The solute's conformation isn't searched again among the waters, so it may keep an inner hydrogen bond that they would really open. A free ligand, or an ion with only water's ligands, usually has the mean of two or three independent searches. Any CCSD(T) value with outer waters is ωB97M-V's, plus what CCSD(T) changes in the reaction without them, in which each proton is for this counted as H₃O⁺ less H₂O. There is none if a species has another form among the waters.", "free_energies": "All methods share the terms for nuclear motion: a rigid rotor with B3LYP-D4's unscaled harmonic vibrations, from differences of its forces, with Grimme's free-rotor entropy for modes under about 100 cm⁻¹. Small imaginary wavenumbers, which waters' nearly free turns often give, count as real. The terms include the spin's multiplicity and the symmetry number, which for a complex and its clusters is that of its donors on the nearest ideal polyhedron, halved if it's chiral and its ligand isn't. A linear complex has the whole molecule's, if that is larger. Other forms, conformers and orbital degeneracy aren't counted. Solutes are at 1 mol/L, and water is the pure liquid.", "energies": "Final energies are single points by PySCF, in the def2-TZVPD basis with density fitting, in SMD's continuum of water at 25 °C, with SMD18's radii for Br and I and at least 2 Å for each metal. Elements past Kr have def2's scalar-relativistic core potentials, and there is no other relativity, no spin–orbit coupling and no counterpoise correction. The second continuum is C-PCM, with 1.2 times the van der Waals radii (1.32 Å for H, and at least 2.4 Å for metals) and no surface tensions. The values in a vacuum are on the same structures. There most ions with two or more negative charges don't bind their last electrons, which only the basis holds in. CCSD(T) is a composite estimate of its basis limit in a vacuum, with ωB97M-V's solvation energy added: Hartree–Fock in quadruple zeta, MP2's correlation extrapolated from triple and quadruple zeta (both by PySCF), and Psi4's DLPNO-CCSD(T) less its local MP2 in triple zeta, with its normal cut-offs, but for a tight one on pairs and looser ones on triples. The bases are jun-cc-pV(n+d)Z for H, B to F and Al to Cl, cc-pwCVnZ for the d block, and aug-cc-pwCVnZ less its highest diffuse shell for the heavier p block, with core potentials from Cu on. The d block's outer cores and the heavier p block's d shells are correlated, and other cores are frozen. On 14 small reactions of ours, the local approximation was 0.014 eV (0.6% of their mean size) from canonical CCSD(T) on average, and at most 0.04 eV (3%), and bound every complex a little too weakly.", "water": "With outer waters, a water molecule's chemical potential is the step from (H₂O)₁₂ to (H₂O)₁₃, by the means of about 16 searches of each. Without them, it's that of one molecule in the continuum, at 55.34 mol/L.", "properties": "Charges, spins and Wiberg's bond orders are of ωB97M-V's orbitals in SMD, in intrinsic atomic orbitals that are built on the free atoms' Hartree–Fock orbitals. The frontier levels are that calculation's too, where the lowest empty one is often a diffuse state, and the dipole is about the centre of mass.", "tests": "Of 464 species that were searched again with twice the starts, 13 came out over 14 kJ/mol lower with outer waters, which is 2.5 powers of ten in a constant, and 13 as much higher. The largest fall was 25 kJ/mol. Of 925 searches of outer waters on ions that had several, 1 ended over 25 kJ/mol above their middle one, or the lower of two. Such a stray is left out, but wouldn't be noticed in a complex with a ligand, which nearly always has only one. In 189 reactions with no outer waters, ωB97M-V/def2-QZVPPD was 2.9 kJ/mol from the main method on average (4.2% of their free energies' mean size). In 189 reactions with no outer waters, ωB97M-V by Psi4 was 0.9 kJ/mol from the main method on average (1.3% of their free energies' mean size).", "runs": "The runs below include those on rival forms, whose warnings needn't apply to the forms that are used."}, "results": [{"model": "with 12 outer waters", "equation": "[Ge(OH)₆]²⁻ + C₄H₆O₆ ⇌ [Ge(C₄H₃O₆)(OH)₃]²⁻ + 3 H₂O", "known_error": "We found too few measured constants of this sort to check it. As a rough guide, this is the check of our binding constants. Against 553 binding constants that were measured, or follow from measured constants, ωB97M-V's values with 12 outer waters were 2.5 powers of ten off on average (50% of their mean size), with a mean error of +1.8.", "scatter": "Independent searches of one solute's outer waters scatter by about 6 kJ/mol, which here is a standard deviation of about 1.3 in the value.", "log₁₀ K of exchange": {"ωB97M-V": 17.4, "PBE0-D3(BJ)": 19.2, "r²SCAN-D4": 14.9, "CCSD(T)": 21.1}, "agreement": "The 4 methods agree in sign, and span 6.2, or 36% of ωB97M-V's value. They share the structures and the model of the water, whose errors aren't in that spread."}, {"model": "with no outer waters", "equation": "[Ge(OH)₆]²⁻ + C₄H₆O₆ ⇌ [Ge(C₄H₃O₆)(OH)₃]²⁻ + 3 H₂O", "known_error": "We found too few measured constants of this sort to check it. As a rough guide, this is the check of our binding constants. Against 553 binding constants that were measured, or follow from measured constants, ωB97M-V's values with no outer waters were 9.3 powers of ten off on average (185% of their mean size), with a mean error of +9.3.", "log₁₀ K of exchange": {"ωB97M-V": 28.7, "PBE0-D3(BJ)": 30.1, "r²SCAN-D4": 28.1, "LC-ωPBE-D3(BJ)": 30.9, "CCSD(T)": 32.4}, "agreement": "The 5 methods agree in sign, and span 4.3, or 15% of ωB97M-V's value. They share the structures and the model of the water, whose errors aren't in that spread.", "in_another_continuum": {"ωB97M-V in C-PCM": 33.6}}], "free_energy's_parts_kJ_per_mol": {"ωB97M-V energy in a vacuum": -257.8, "ωB97M-V SMD solvation": 142.4, "B3LYP-D4 nuclear motion, with spin and symmetry": -48.4, "total with no outer waters": -163.8, "ωB97M-V change to the model with outer waters": 64.6, "total with 12 outer waters": -99.2}, "species": [{"species": "[Ge(OH)₆]²⁻", "spin": "singlet", "coordination_number": 6, "shape": "octahedral", "bonds_to_the_centre": [{"donor": "OH", "B3LYP-D4_lengths_Å": [1.923, 1.923, 1.924, 1.924, 1.924, 1.924], "ωB97M-V_bond_orders": [0.54, 0.54, 0.54, 0.54, 0.54, 0.54]}], "ωB97M-V_charges_e": {"Ge": 1.64, "OH, on average": -0.61}, "most_positive_proton": {"on": "O", "ωB97M-V_charge_e": 0.369, "B3LYP-D4_bond_length_Å": 0.968}, "ωB97M-V_levels_eV": {"highest filled": -9.726, "lowest empty": 0.835}, "ωB97M-V_dipole_D": 0.03, "ωB97M-V_SMD_solvation_energy_kJ_per_mol": -951.3, "CCSD_T1_diagnostic": 0.0153, "B3LYP-D4_zero_point_energy_kJ_per_mol": 206.8, "B3LYP-D4_symmetric_stretch_of_the_bonds_to_the_centre_cm⁻¹": 544, "symmetry_number": 24, "searched": {"relaxations by the learned potential": 264, "constitutions ranked by DFT": 7, "forms that DFT began to relax": 6}, "its_clusters_with_outer_waters": [{"hydrogen_bonds_given_to_the_outer_waters": 4, "hydrogen_bonds_taken_from_them": 10, "ωB97M-V_charge_on_them_e": -0.78, "B3LYP-D4_bonds_to_the_centre_Å": {"OH": [1.905, 1.908, 1.915, 1.922, 1.926, 1.935]}, "ωB97M-V_chemical_potential_less_that_with_no_outer_waters_kJ_per_mol": -42.0}, {"hydrogen_bonds_given_to_the_outer_waters": 4, "hydrogen_bonds_taken_from_them": 10, "ωB97M-V_charge_on_them_e": -0.8, "B3LYP-D4_bonds_to_the_centre_Å": {"OH": [1.906, 1.907, 1.912, 1.922, 1.925, 1.933]}, "ωB97M-V_chemical_potential_less_that_with_no_outer_waters_kJ_per_mol": -44.6}, {"hydrogen_bonds_given_to_the_outer_waters": 2, "hydrogen_bonds_taken_from_them": 10, "ωB97M-V_charge_on_them_e": -0.8, "B3LYP-D4_bonds_to_the_centre_Å": {"OH": [1.903, 1.911, 1.911, 1.919, 1.929, 1.93]}, "ωB97M-V_chemical_potential_less_that_with_no_outer_waters_kJ_per_mol": -47.6}]}, {"species": "C₄H₆O₆", "spin": "singlet", "the_ligands'_movable_protons_are_on": {"carboxyl O": 2, "alcohol O": 2}, "most_positive_proton": {"on": "O", "ωB97M-V_charge_e": 0.438, "B3LYP-D4_bond_length_Å": 0.977}, "ωB97M-V_most_negative_donor's_charge_e": -0.63, "ωB97M-V_levels_eV": {"highest filled": -10.452, "lowest empty": 0.773}, "ωB97M-V_dipole_D": 5.71, "ωB97M-V_SMD_solvation_energy_kJ_per_mol": -78.4, "CCSD_T1_diagnostic": 0.0147, "B3LYP-D4_zero_point_energy_kJ_per_mol": 299.2, "symmetry_number": 1, "searched": {"relaxations by the learned potential": 220, "constitutions ranked by DFT": 1, "forms that DFT began to relax": 5}, "its_clusters_with_outer_waters": [{"hydrogen_bonds_given_to_the_outer_waters": 3, "hydrogen_bonds_taken_from_them": 6, "ωB97M-V_charge_on_them_e": 0.05, "ωB97M-V_chemical_potential_less_that_with_no_outer_waters_kJ_per_mol": 4.9}, {"hydrogen_bonds_given_to_the_outer_waters": 4, "hydrogen_bonds_taken_from_them": 5, "ωB97M-V_charge_on_them_e": 0.13, "ωB97M-V_chemical_potential_less_that_with_no_outer_waters_kJ_per_mol": 5.6}, {"hydrogen_bonds_given_to_the_outer_waters": 3, "hydrogen_bonds_taken_from_them": 4, "ωB97M-V_charge_on_them_e": 0.14, "ωB97M-V_chemical_potential_less_that_with_no_outer_waters_kJ_per_mol": -3.9}]}, {"species": "[Ge(C₄H₃O₆)(OH)₃]²⁻", "spin": "singlet", "coordination_number": 5, "shape": "trigonal bipyramidal", "opposite_each_other": ["OH and carboxyl O of C₄H₃O₆"], "bonds_to_the_centre": [{"donor": "alcohol O of C₄H₃O₆", "B3LYP-D4_lengths_Å": [1.817], "ωB97M-V_bond_orders": [0.67]}, {"donor": "carboxyl O of C₄H₃O₆", "B3LYP-D4_lengths_Å": [2.027], "ωB97M-V_bond_orders": [0.4]}, {"donor": "OH", "B3LYP-D4_lengths_Å": [1.806, 1.809, 1.839], "ωB97M-V_bond_orders": [0.71, 0.71, 0.65]}], "ωB97M-V_charges_e": {"Ge": 1.71, "C₄H₃O₆": -2.19, "OH, on average": -0.51}, "the_ligands'_movable_protons_are_on": {"alcohol O": 1}, "most_positive_proton": {"on": "O", "ωB97M-V_charge_e": 0.404, "B3LYP-D4_bond_length_Å": 0.97}, "ωB97M-V_levels_eV": {"highest filled": -9.576, "lowest empty": 0.766}, "ωB97M-V_dipole_D": 12.7, "ωB97M-V_SMD_solvation_energy_kJ_per_mol": -794.8, "CCSD_T1_diagnostic": 0.0155, "B3LYP-D4_zero_point_energy_kJ_per_mol": 318.1, "symmetry_number": 1, "searched": {"relaxations by the learned potential": 264, "constitutions ranked by DFT": 32, "forms that DFT began to relax": 9}, "other_forms": [{"form": "[Ge(C₄H₃O₆)(OH)₃(H₂O)]²⁻", "spin": "singlet", "shape": "octahedral", "donors": {"carboxyl O of C₄H₃O₆": 1, "alcohol O of C₄H₃O₆": 1, "OH": 3, "H₂O": 1}, "the_ligands'_movable_protons_are_on": {"alcohol O": 1}, "free_energy_above_it_with_no_outer_waters_kJ_per_mol": {"ωB97M-V": 29.8, "PBE0-D3(BJ)": 32.4, "r²SCAN-D4": 24.8, "LC-ωPBE-D3(BJ)": 36.8}}], "B3LYP-D4_harmonic_wavenumbers_cm⁻¹": "38 48 66 80 103 134 150 200 219 233 248 256 275 288 294 320 322 343 400 438 488 549 588 608 619 634 652 669 717 810 858 900 913 922 929 957 1007 1092 1138 1215 1266 1314 1342 1358 1381 1428 1611 1677 3059 3066 3584 3787 3790 3806", "B3LYP-D4_atoms_Å": "Ge 0.000 0.000 0.000; O 0.380 -1.300 -1.508; C -0.343 -1.108 -2.558; O -0.271 -1.783 -3.590; C -1.339 0.050 -2.428; O -1.142 0.730 -1.211; C -2.779 -0.484 -2.531; O -3.008 -1.491 -1.561; C -3.794 0.671 -2.354; O -4.554 0.583 -1.352; O -3.780 1.591 -3.208; H -1.163 0.734 -3.275; H -2.914 -0.902 -3.543; O -0.502 1.276 1.225; O 1.766 0.384 -0.083; O -0.449 -1.408 1.039; H -0.308 -2.240 0.562; H 1.970 1.095 0.546; H -3.690 -1.109 -0.972; H -0.117 1.088 2.095", "forms_compared_with_outer_waters": {"about": "Each is from its own search, and as DFT left it. Their free energies are by ωB97M-V and the learned potential's vibrations, and are unsure by about 10 kJ/mol. ", "forms": [{"form": "[Ge(C₄H₃O₆)(OH)₃]²⁻", "spin": "singlet", "shape": "trigonal bipyramidal", "donors": {"carboxyl O of C₄H₃O₆": 1, "alcohol O of C₄H₃O₆": 1, "OH": 3}, "the_ligands'_movable_protons_are_on": {"alcohol O": 1}, "free_energy_kJ_per_mol": 0}, {"form": "[Ge(C₄H₃O₆)(OH)₃(H₂O)]²⁻", "spin": "singlet", "shape": "octahedral", "donors": {"carboxyl O of C₄H₃O₆": 1, "alcohol O of C₄H₃O₆": 1, "OH": 3, "H₂O": 1}, "the_ligands'_movable_protons_are_on": {"alcohol O": 1}, "free_energy_kJ_per_mol": 2}]}, "its_clusters_with_outer_waters": [{"hydrogen_bonds_given_to_the_outer_waters": 3, "hydrogen_bonds_taken_from_them": 11, "ωB97M-V_charge_on_them_e": -0.55, "B3LYP-D4_bonds_to_the_centre_Å": {"alcohol O of C₄H₃O₆": [1.816], "carboxyl O of C₄H₃O₆": [2.027], "OH": [1.796, 1.804, 1.861]}, "ωB97M-V_chemical_potential_less_that_with_no_outer_waters_kJ_per_mol": -5.1}], "the_first_cluster's_B3LYP-D4_atoms_Å": "Ge 0.000 0.000 0.000; O 0.175 -1.560 -1.283; C -0.597 -1.494 -2.311; O -0.644 -2.339 -3.211; C -1.485 -0.247 -2.333; O -1.159 0.603 -1.262; C -2.975 -0.640 -2.278; O -3.268 -1.392 -1.114; C -3.834 0.638 -2.315; O -4.453 0.927 -1.256; O -3.836 1.301 -3.384; H -1.304 0.264 -3.292; H -3.206 -1.243 -3.169; O -0.341 1.514 1.027; O 1.762 0.274 -0.269; O -0.388 -1.169 1.307; H -0.827 -1.995 0.982; H 2.034 1.146 0.090; H -3.755 -0.791 -0.518; H -0.303 1.284 1.979; O -1.824 -3.280 0.317; H -2.374 -2.675 -0.232; H -2.436 -3.658 0.965; O -4.031 4.479 0.848; H -3.402 5.025 0.352; H -3.589 3.594 0.939; O -0.504 0.255 3.615; H -0.489 -0.442 2.917; H 0.328 0.143 4.098; O 3.582 -1.658 0.407; H 3.683 -1.627 1.371; H 2.932 -0.941 0.198; O 1.800 -3.661 -0.395; H 1.111 -3.015 -0.655; H 2.528 -3.076 -0.087; O -5.146 3.701 -3.527; H -4.655 2.842 -3.522; H -5.497 3.741 -2.608; O 1.989 2.928 0.755; H 2.414 3.004 1.623; H 1.074 2.607 0.947; O -7.188 3.476 -5.335; H -6.456 3.578 -4.674; H -7.379 4.378 -5.631; O -5.895 3.278 -0.883; H -5.301 3.786 -0.286; H -5.421 2.422 -1.015; O 1.485 -4.206 -3.178; H 1.768 -4.130 -2.243; H 0.730 -3.579 -3.229; O -3.086 1.946 1.038; H -3.463 1.524 0.240; H -2.111 1.809 0.974; O -2.755 0.393 -5.736; H -3.327 0.784 -6.412; H -3.135 0.704 -4.878"}], "run_times": ["a search by a learned potential (OrbMol-v2, with a cheap continuum), with single points by B3LYP-D4 in C-PCM water in PySCF, 2 runs (3 to 13 atoms): 18 to 113 s each on 8 vCPUs (AMD EPYC).", "relaxation of the likeliest forms by B3LYP-D4 in C-PCM water, in PySCF, 3 runs (13 to 23 atoms): 127 to 915 s each on 8 vCPUs (AMD EPYC, Intel Xeon).", "a search by a learned potential (OrbMol-v2, with a cheap continuum), with single points and forces by B3LYP-D4 in C-PCM water in PySCF (13 atoms): 103 s on 8 vCPUs (Intel Xeon).", "relaxation of the likeliest forms by B3LYP-D4 in C-PCM water, in PySCF (3 atoms): 17 s on 4 vCPUs (AMD EPYC).", "vibrations by B3LYP-D4 in C-PCM water, in PySCF (3 atoms): 5 s on 4 vCPUs (AMD EPYC).", "def2-TZVPD single points in PySCF, in four functionals in SMD water, and in ωB97M-V also in C-PCM and a vacuum, 12 runs (3 to 20 atoms): 11 to 845 s each on 4 vCPUs (AMD EPYC, Intel Xeon).", "vibrations by B3LYP-D4 in C-PCM water, in PySCF, 4 runs (13 to 23 atoms): 119 to 745 s each on 16 vCPUs (AMD EPYC, Intel Xeon).", "a search of outer waters by a learned potential (OrbMol-v2, with a cheap continuum), 8 runs (49 to 59 atoms): 627 to 1,247 s each on 32 vCPUs (AMD EPYC, Intel Xeon).", "relaxation with outer waters by B3LYP-D4 in C-PCM water, in PySCF, 7 runs (49 to 56 atoms): 500 to 982 s each on 16 vCPUs (AMD EPYC, Intel Xeon).", "vibrations with outer waters by B3LYP-D4 in C-PCM water, in PySCF, 15 runs (49 to 56 atoms): 1,299 to 3,693 s each on 32 vCPUs (AMD EPYC, Intel Xeon).", "def2-TZVPD single points in PySCF, in three functionals in SMD water, 6 runs (49 to 52 atoms): 941 to 1,033 s each on 16 vCPUs (AMD EPYC, Intel Xeon).", "a search by a learned potential (OrbMol-v2, with a cheap continuum), with single points by B3LYP-D4 in C-PCM water in PySCF (16 atoms): 230 s on 16 vCPUs (AMD EPYC).", "a search by a learned potential (OrbMol-v2, with a cheap continuum), with single points and forces by B3LYP-D4 in C-PCM water in PySCF (26 atoms): 685 s on 16 vCPUs (AMD EPYC).", "def2-TZVPD single points in PySCF, in four functionals in SMD water, and in ωB97M-V also in C-PCM and a vacuum (23 atoms): 812 s on 8 vCPUs (Intel Xeon).", "a search for forms with more bound waters by a learned potential (OrbMol-v2, with a cheap continuum), with single points by B3LYP-D4 in C-PCM water in PySCF (23 atoms): 64 s on 8 vCPUs (Intel Xeon).", "def2-TZVPD single points in PySCF, in three functionals in SMD water, 2 runs (56 to 59 atoms): 790 to 1,331 s each on 32 vCPUs (AMD EPYC).", "relaxation with outer waters by B3LYP-D4 in C-PCM water, in PySCF (59 atoms): 2,561 s on 32 vCPUs (AMD EPYC)."]}